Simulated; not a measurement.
{"formula": "Ca4MgAl2Si3O14", "space_group": "P1", "property": "elastic stiffness", "method": {"name": "r²SCAN, from the stresses under strains of about 1% with the atoms relaxed, at 0 K", "program": "dft", "known_error": "In our tests of r²SCAN on semiconductors and insulators without moments, the bulk modulus was typically 6% from the measured one (167 crystals), and the shear modulus 4%, mostly too high (57)."}, "notes": ["The constants are the independent ones, in Voigt's notation, with x along a and y in the plane of a and b.", "The first three moduli are a polycrystal's, as Hill's means of Reuss's and Voigt's bounds, and they give the sound speeds and the Debye temperature. The hydrostatic bulk modulus is a single crystal's, in the limit of zero pressure. The minimum conductivity is Cahill's estimate of what vibrations alone would carry in the same solid fully disordered, at high temperature, and isn't the crystal's.", "An elastically stable crystal can still have unstable vibrations.", "The remaining notes are on the crystal's structure and ground state.", "The gap in r²SCAN is typically 20 to 30% too narrow, by our tests."], "structure": {"cell": {"a": 5.023, "b": 7.742, "c": 7.777, "alpha": 90.12, "beta": 89.68, "gamma": 89.62}, "sites": [["Ca", "1a", 0, 0, 0], ["Ca", "1a", 0.0238, 0.3421, 0.332], ["Ca", "1a", 0.0233, 0.849, 0.5247], ["Ca", "1a", 0.0347, 0.5292, 0.8442], ["Mg", "1a", 0.5222, 0.1776, 0.6641], ["Al", "1a", 0.5291, 0.6765, 0.1741], ["Al", "1a", 0.5688, 0.8137, 0.8133], ["Si", "1a", 0.4626, 0.0313, 0.3042], ["Si", "1a", 0.4741, 0.3224, 0.0303], ["Si", "1a", 0.585, 0.5349, 0.5222], ["O", "1a", 0.2275, 0.8096, 0.8139], ["O", "1a", 0.266, 0.5389, 0.5169], ["O", "1a", 0.3056, 0.0904, 0.477], ["O", "1a", 0.3316, 0.2924, 0.8483], ["O", "1a", 0.3312, 0.4989, 0.1093], ["O", "1a", 0.3242, 0.8483, 0.2467], ["O", "1a", 0.3469, 0.168, 0.1556], ["O", "1a", 0.7083, 0.6628, 0.6683], ["O", "1a", 0.7283, 0.6058, 0.3442], ["O", "1a", 0.7257, 0.7455, 0.0046], ["O", "1a", 0.7294, 0.3513, 0.5545], ["O", "1a", 0.7383, 0.9995, 0.7567], ["O", "1a", 0.7804, 0.0276, 0.3053], ["O", "1a", 0.792, 0.3239, 0.039]], "relaxed_in": "r²SCAN", "starting_structure": "a calculated one from the Materials Project"}, "values": {"bulk_modulus_GPa": 100, "shear_modulus_GPa": 46.5, "young_modulus_GPa": 121, "poisson_ratio": 0.3, "elastically_stable": true, "elastic_constants_GPa": {"C11": 169, "C12": 53.4, "C13": 56.8, "C22": 176, "C23": 79.5, "C33": 182, "C44": 68.5, "C55": 34.0, "C66": 30.1, "C14": -0.1, "C15": 1.7, "C16": -2.4, "C24": -1.7, "C25": 2.8, "C26": -4.2, "C34": -1.2, "C35": 3.8, "C36": -0.4, "C45": 0.6, "C46": -0.2, "C56": 0.6}, "density_g_per_cm3": 3.0, "hydrostatic_bulk_modulus_GPa": 99.5, "bulk_modulus_bounds_GPa": [99.5, 101], "shear_modulus_bounds_GPa": [43.9, 49.0], "universal_anisotropy_index": 0.59, "bulk_over_shear_modulus": 2.15, "young_moduli_along_x_y_z_GPa": [145, 135, 138], "linear_compressibilities_along_x_y_z_per_TPa": [3.95, 3.22, 2.88], "longitudinal_sound_speed_km_per_s": 7.35, "transverse_sound_speed_km_per_s": 3.93, "mean_sound_speed_km_per_s": 4.39, "debye_temperature_K": 562, "minimum_lattice_thermal_conductivity_W_per_m_K": 1.6}, "measured": ["Measured on Ca4Al2MgSi3O14 (melilite, P-421m): density 2.95 g/cm³."], "ground_state": {"method": "r²SCAN", "program": "dft", "energy_above_hull_meV_per_atom": 35, "magnetic_order": "none"}, "run_times": {"this_property": ["r²SCAN relaxation in a fixed cell for the elastic constants, 13 runs (24 atoms, 64 k-points): from 21 s (2 steps) to 42 s (6 steps) on 16 vCPUs (AMD EPYC), summing to 7.5 min."]}}